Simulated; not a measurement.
{"formula": "CuPtRhS4", "space_group": "Imma", "property": "Seebeck coefficient against doping and temperature", "of": {"carriers": "holes"}, "method": {"name": "Boltzmann equation at a constant relaxation time, on HSE06's bands with spin–orbit coupling", "program": "The DFT code and BoltzTraP2 26.3.1", "known_error": "In our tests on 16 doped crystals with gaps under 1 eV in r²SCAN, it missed 66 measured coefficients by 20 μV/K in the median, and nine in ten by under 70. Our tests had bands that were fitted to HSE06's levels at fewer k-points."}, "notes": ["Each mass is that of one parabolic band with as many holes and the same conductivity or Seebeck coefficient. Those are of the holes alone, and count the undoped crystal's own among them.", "The values without an axis are for grains of all orientations side by side.", "While one sign of carrier conducts, the coefficient depends on how the relaxation time changes with energy, and not on its length. The second set of values has scattering in proportion to the density of states, which in doped crystals missed measurements by more, nearly always falling short, and sometimes had the wrong sign.", "Doping only moves the Fermi level in the static crystal's bands, which is crude at 10²¹ per cm³. Phonon drag and polarons are left out, and whether the crystal can be so doped or so heated isn't calculated.", "The remaining notes are on the crystal's structure and ground state.", "r²SCAN puts Cu's and Ag's filled d levels too high, so such a compound's gap is typically 0.6 to 1.1 eV too narrow, and can close."], "caution": "Some of these results are doubtful; see the notes after them.", "structure": {"cell": {"a": 6.953, "b": 7.032, "c": 9.889}, "sites": [["Cu", "4e", 0, 0.25, 0.6298], ["Pt", "4a", 0, 0, 0], ["Rh", "4c", 0.25, 0.25, 0.25], ["S", "8h", 0, 0.021, 0.2415], ["S", "8i", 0.2326, 0.25, 0.0107]], "relaxed_in": "r²SCAN", "starting_structure": "a calculated one from the Alexandria database"}, "values": {"net_doping_per_cm3": [1e+18, 1e+19, 1e+20, 1e+21], "seebeck_coefficient_microvolt_per_K": {"300 K": [779, 581, 383, 187], "600 K": [830, 632, 433, 233], "900 K": [614, 651, 455, 254]}, "seebeck_coefficient_with_scattering_by_density_of_states_microvolt_per_K": {"300 K": [773, 575, 377, 182], "600 K": [836, 638, 440, 242], "900 K": [-118, 647, 471, 272]}, "seebeck_coefficient_by_axis_microvolt_per_K": {"a": {"300 K": [775, 577, 379, 185], "600 K": [828, 629, 431, 231], "900 K": [645, 649, 452, 252]}, "b": {"300 K": [766, 567, 369, 172], "600 K": [819, 620, 422, 223], "900 K": [576, 643, 447, 248]}, "c": {"300 K": [808, 610, 411, 210], "600 K": [848, 650, 451, 249], "900 K": [614, 663, 467, 265]}}, "conductivity_over_relaxation_time_1e18_per_ohm_m_s": {"300 K": [0.0094, 0.094, 0.94, 9.5], "600 K": [0.0095, 0.095, 0.95, 9.5], "900 K": [0.011, 0.092, 0.92, 9.1]}, "conductivity_over_relaxation_time_by_axis_1e18_per_ohm_m_s": {"a": {"300 K": [0.012, 0.12, 1.2, 12], "600 K": [0.012, 0.12, 1.2, 12], "900 K": [0.013, 0.11, 1.1, 11]}, "b": {"300 K": [0.01, 0.1, 1.0, 9.9], "600 K": [0.0093, 0.093, 0.93, 9.1], "900 K": [0.01, 0.086, 0.86, 8.4]}, "c": {"300 K": [0.0063, 0.063, 0.64, 7.0], "600 K": [0.0077, 0.077, 0.77, 8.0], "900 K": [0.0095, 0.08, 0.8, 8.1]}}, "undoped_seebeck_coefficient_microvolt_per_K": {"900 K": -552}, "undoped_seebeck_coefficient_with_scattering_by_density_of_states_microvolt_per_K": {"900 K": -730}, "undoped_seebeck_coefficient_by_axis_microvolt_per_K": {"a": {"900 K": -507}, "b": {"900 K": -588}, "c": {"900 K": -561}}, "undoped_conductivity_over_relaxation_time_1e18_per_ohm_m_s": {"900 K": 0.01}, "undoped_conductivity_over_relaxation_time_by_axis_1e18_per_ohm_m_s": {"a": {"900 K": 0.01}, "b": {"900 K": 0.011}, "c": {"900 K": 0.009}}, "undoped_carriers_of_each_sign_per_cm3": {"900 K": 1.7e+17}, "fermi_level_below_the_valence_band_top_eV": {"300 K": [-0.17, -0.11, -0.05, 0.02], "600 K": [-0.39, -0.27, -0.15, -0.02], "900 K": [-0.62, -0.44, -0.26, -0.07]}, "conductivity_mass_in_electron_masses": {"300 K": [3.0, 3.0, 3.0, 3.0], "600 K": [3.0, 3.0, 3.0, 3.0], "900 K": [3.1, 3.1, 3.1, 3.1]}, "seebeck_mass_in_electron_masses": {"300 K": [9.1, 9.1, 9.1, 8.5], "600 K": [6.8, 6.8, 6.8, 6.4], "900 K": [5.4, 5.4, 5.3, 5.1]}, "highest_power_factor_over_relaxation_time_1e10_W_per_m_K2_s": {"300 K": 33, "600 K": 52, "900 K": 59}, "doping_at_that_power_factor_per_cm3": {"300 K": 1e+21, "600 K": 1e+21, "900 K": 1e+21}, "seebeck_coefficient_at_that_power_factor_microvolt_per_K": {"300 K": 187, "600 K": 233, "900 K": 254}, "gap_of_these_bands_eV": 1.32}, "ground_state": {"method": "r²SCAN", "program": "dft", "energy_above_hull_meV_per_atom": 0, "magnetic_order": "none"}, "notes_on_the_results": {"notes": ["HSE06's levels were calculated at every k-point. A rough fit to them, from r²SCAN's bands, served only to choose the first of those k-points.", "The bands have a gap of 1.32 eV, against a gap of 0.69 eV in r²SCAN with spin–orbit coupling.", "Within 0.3 eV of their top, the valence bands have maxima at a point near k = (0.22, 0.25, 0) (4 valleys), at a point near k = (0, 0, 0.42) (2 valleys), at Γ (one valley, 0.05 eV lower) and at Γ (one valley, 0.10 eV lower). Here k is in the reciprocal axes of the conventional cell. Valleys with a barrier of under 15 meV between them count as one. Where two bands cross, the interpolation can make the crossing look like a valley.", "The sums count the calculated bands' states within 1.2 eV of the band edges, with BoltzTraP2's limit on the Fermi function's argument (fd._FD_XMAX) set to 60. For the second set, our script finds the mean squared velocity at each energy in bins of 0.005 meV, on up to eight randomly shifted k-meshes.", "BoltzTraP2 interpolated the bands from 379 k-points that symmetry leaves distinct, and misses further points near the edges by about 1 meV. As a check, the sums were repeated with those further points in the interpolation, with other random shifts. That changes the given tables of Seebeck coefficients and conductivities by 2% or less, with a coefficient's size taken as at least 86 μV/K and at most 500.", "The undoped crystal's own electrons and holes change the coefficient by 10 μV/K or more up to 10¹⁸ per cm³ at 900 K, and the second set's often at heavier doping and lower temperature too. Those values hang on the gap, and on giving electrons and holes the same relaxation time.", "The undoped values hang on the gap, and the coefficient above all on the assumption that electrons and holes have the same relaxation time. At 300 and 600 K so few carriers cross the gap that they aren't given.", "The highest power factor is sought among the dopings of 10¹⁷ to 10²¹ per cm³ that give the coefficient the carriers' own sign, and leave the Fermi level within 0.5 eV of the gap. At 300, 600 and 900 K it is still rising at one of those limits."]}, "run_times": {"this_property": ["r²SCAN+SOC single point with band energies, 10 runs (14 atoms, 72 k-points): from 7 s (bands at 6 k-points) to 29 s (bands at 60 k-points) on 16 vCPUs, summing to 3.4 min.", "Gaussian-process model of a hybrid's correction to the bands, 3 runs: 2 s each on 4 vCPUs (AMD EPYC), summing to 6 s.", "HSE06+SOC single point with band energies, 2 runs (14 atoms, 16 k-points, light settings): 63 s (bands at 12 k-points) and 90 s (bands at 18 k-points) on 16 vCPUs (AMD EPYC).", "HSE06+SOC single point with band energies, 6 runs (14 atoms, 16 k-points, light settings): from 2.7 min (bands at 13 k-points) to 27 min (bands at 84 k-points) on 16 vCPUs (Intel Xeon), summing to 91 min.", "BoltzTraP2, band interpolation and Boltzmann transport, 2 runs (14 atoms, 12 bands): 49 s (379 irreducible k-points) and 50 s (419 irreducible k-points) on 4 vCPUs (AMD EPYC).", "BoltzTraP2, band interpolation and search for valleys (14 atoms, 12 bands, 379 irreducible k-points): 19 s on 4 vCPUs (AMD EPYC).", "Together these used 26 vCPU-hours."]}}